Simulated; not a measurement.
{"formula": "NaCuTiS3", "space_group": "Pnma", "property": "point defect", "of": {"defect": "N on S's site", "site": ["S", "4c", 0.0948, 0.25, 0.5653]}, "method": {"name": "DD-RSH-CAM supercell at one k-point, with the atoms held where r²SCAN left them after a search in PBEsol, and corrected for its size", "program": "VASP 6.6.1, with our DFT code for the band gap and the permittivities, and pydefect 0.10.1 for the correction", "known_error": "Four deep acceptors' levels were 0.4 to 1.2 eV deeper than measured."}, "notes": ["Charges from +1 to −1 were calculated, in a supercell of 72 atoms whose images lie 9.6 Å apart. There, at one mean-value k-point, away from Γ, VASP relaxed twelve defect structures with PBEsol, and then, with r²SCAN, the best at each charge that the defect held. A relaxation stops, often at its first step in the second functional, once it is predicted to gain under 4 meV more in the first or 8 meV in the second, and that gain is counted. One that runs out of steps may have up to 50 meV left. The size correction (after Kumagai and Oba) uses a static permittivity of 10 to 74 by axis, from our DFT code's perturbation theory with r²SCAN. That functional gives this crystal a direct gap of only 0.29 eV, so the permittivity is a rough one, from a coarse k-mesh that avoids the points of high symmetry. Of three sites it is on the one that is lowest at a charge of −1, by 0.24 and 0.92 eV in PBEsol. Its other charges were started only there, and on another site its levels may differ.", "Only the nearest neighbours are listed, so longer bonds may be left out.", "The remaining notes are on the crystal's structure and ground state.", "r²SCAN puts Cu's and Ag's filled d levels too high, so such a compound's gap is typically 0.6 to 1.1 eV too narrow, and can close."], "caution": "Some of these results are doubtful; see the notes after them.", "values": {"host_band_gap_eV": 1.23}, "structure": {"cell": {"a": 12.886, "b": 3.572, "c": 9.587}, "sites": [["Na", "4c", 0.234, 0.25, 0.0421], ["Cu", "4c", 0.4885, 0.25, 0.5947], ["Ti", "4c", 0.0116, 0.25, 0.3258], ["S", "4c", 0.0948, 0.25, 0.5653], ["S", "4c", 0.3665, 0.25, 0.761], ["S", "4c", 0.401, 0.25, 0.3728]], "relaxed_in": "r²SCAN", "starting_structure": "a calculated one from the Materials Project"}, "ground_state": {"method": "r²SCAN", "program": "our DFT code", "energy_above_hull_meV_per_atom": 0, "magnetic_order": "none"}, "notes_on_the_results": {"notes": ["Those differ slightly, which adds to the error of any difference between the runs, and can by itself fail a check.", "VASP then ran DD-RSH-CAM on three of the defect's structures and on the perfect cell, with the atoms held. Those are the states that were stable in r²SCAN or might become so, and the hybrid hasn't tested any other charge. The valence-band top is the perfect cell's highest level, moved by r²SCAN's step from its k-point to the true top, and the gap of 1.2 eV is DD-RSH-CAM's by our DFT code. DD-RSH-CAM's share of exact exchange falls from 100% at short range to 10% at long range, which is the inverse of the crystal's electronic permittivity, and is half way between at 0.4 Å. Where a band edge is made of d levels whose shell isn't full, DD-RSH-CAM's gap can be far too wide: by 1 to 3 eV in the monoxides from MnO to NiO (Liu et al., 2020, J. Phys.: Condens. Matter 32, 015502). In our tests it is 0.7 eV too wide in TiO₂, whose shell is empty, and in LiCoO₂, whose cobalt has no moment, it is 6.5 eV where HSE06 gives 4.2. In our tests DD-RSH-CAM gives Cu₂O its measured gap, but makes those of CuCl, CuBr and CuI 0.5 to 0.8 eV too wide.", "A carrier that is widely spread in r²SCAN isn't shown to be localised in the hybrid. In so small a cell its exchange with itself and the size correction then make its level too deep, so that isn't settled. In our tests such acceptors came out 0.15 to 0.35 eV deeper than measured.", "As the Fermi level rises through the gap, the defect's charge goes from 0 to −1. (0/−1) isn't settled, and came out 0.42 eV above the valence-band top and 0.81 eV below the conduction-band bottom. No positive state was found to be stable in the gap (though the crossing (+1/0) lies only 0.20 eV inside the valence band).", "Counting from the valence-band top, the study from r²SCAN's energies, in HSE06's gap of 1.0 eV, has (0/−1) at 0.07 eV. That puts (0/−1) 0.89 eV below HSE06's conduction-band bottom.", "At a charge of −1, it has 3 Ti at 1.95 to 2.04 Å, where S had 3 Ti at 2.48 to 2.53 Å and 2 Na at 2.85 Å (of which 2 Na are now 3.13 Å away), and lies 0.5 Å off the site. At a charge of 0, with one unpaired electron, it has 3 Ti at 1.95 to 1.99 Å, where S had 3 Ti at 2.48 to 2.53 Å and 2 Na at 2.85 Å (of which 2 Na are now 3.22 Å away), and lies 0.5 Å off the site.", "Not every starting structure settled in the search for a distortion that traps a hole at a charge of −1, so a lower state at a charge of 0 may have been missed."]}, "run_times": {"this_property": ["Our DFT code, r²SCAN DFPT permittivity and Born charges with their ground state (24 atoms, 96 k-points, further k-points of its own for the field's response): 2.9 min on 16 vCPUs (AMD EPYC).", "Our DFT code, RPA@r²SCAN dielectric matrix at one q-point with its ground state (24 atoms, 3 k-points, 1,840 empty bands, 150 eV screening cutoff): 2.7 min on 16 vCPUs (Intel Xeon).", "Our DFT code, DD-RSH-CAM single point (24 atoms, 48 k-points): 4.4 min on 32 vCPUs (Intel Xeon).", "Our DFT code, DD-RSH-CAM's screened stand-in single point with band energies (24 atoms, 48 k-points, bands at 1 k-point): 97 s on 32 vCPUs (AMD EPYC).", "Our DFT code, r²SCAN single point (24 atoms, 20 k-points): 12 s on 4 vCPUs (AMD EPYC).", "Our DFT code, HSE06 single point with band energies, 2 runs (24 atoms, 48 k-points): 2.6 min (bands at 1 k-point) and 3.3 min (bands at 5 k-points) on 32 vCPUs (AMD EPYC).", "Our DFT code, HSE06 single point (24 atoms, 48 k-points): 2.5 min on 32 vCPUs (AMD EPYC).", "Our DFT code, r²SCAN single point with band energies (24 atoms, 48 k-points, bands at 4 k-points): 13 s on 4 vCPUs (AMD EPYC).", "Our DFT code, r²SCAN DFPT permittivity and Born charges with their ground state (24 atoms, 24 k-points): 6.5 min on 16 vCPUs (AMD EPYC).", "Our DFT code, r²SCAN DFPT Γ-point phonons with their ground state (24 atoms, 24 k-points): 51 min on 16 vCPUs (AMD EPYC).", "pydefect, finite-size charge corrections, 13 runs: 2 to 3 s each on 4 vCPUs, summing to 35 s.", "Its runs, timed or not, include those on the perfect crystal, and the semilocal search for the defect's structures."]}}